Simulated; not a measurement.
{"formula": "Ni3SnTe5", "space_group": "P2/m", "property": "Bader charges", "method": {"name": "r²SCAN, with Bader's analysis of the density", "program": "our DFT code", "known_error": "In our tests on over 100 crystals, our DFT code's and VASP's mean charges of an element differed by 0.01 e in the median, and by about 0.3 e at most, in perchlorates, where our DFT code's match a calculation with all the electrons."}, "notes": ["Sites are numbered by element in the order of the structure's list, and are given only where an element's atoms differ by 0.05 e or more.", "A Bader charge is not an oxidation state: in a salt it's usually smaller, and in an alloy it also counts how the atoms share the space.", "Our own script averages the atoms' charges, and gives any maximum of the density on a bond between two like atoms of a non-metal or metalloid to those atoms.", "Electrons between the atoms, as in an electride, count as an atom's unless the density has a maximum there.", "The values leave out spin–orbit coupling."], "caution": "The crystal's structure or ground state is in some doubt; see the notes after the results.", "structure": {"cell": {"a": 6.393, "b": 3.937, "c": 16.075, "beta": 91.13}, "sites": [["Ni", "1a", 0, 0, 0], ["Ni", "1h", 0.5, 0.5, 0.5], ["Ni", "2m", 0.0079, 0, 0.6677], ["Ni", "2n", 0.5008, 0.5, 0.8363], ["Sn", "2m", 0.3584, 0, 0.2603], ["Te", "2m", 0.3677, 0, 0.9256], ["Te", "2m", 0.3637, 0, 0.5917], ["Te", "2n", 0.1382, 0.5, 0.0959], ["Te", "2n", 0.1424, 0.5, 0.4184], ["Te", "2n", 0.1478, 0.5, 0.7585]], "relaxed_in": "r²SCAN", "starting_structure": "a calculated one from the Alexandria database"}, "values": {"mean_charges_e": {"Ni": 0.02, "Sn": 0.51, "Te": -0.11}, "charges_of_unlike_sites_e": {"Ni1": 0.19, "Ni2": 0.13, "Ni3": 0.0, "Ni4": -0.11, "Te1": -0.08, "Te2": -0.23, "Te3": -0.11, "Te4": -0.09, "Te5": -0.05}, "mean_basin_volumes_Å3": {"Ni": 13.3, "Sn": 23.4, "Te": 27.8}}, "ground_state": {"method": "r²SCAN", "program": "our DFT code", "energy_above_hull_meV_per_atom": 55, "magnetic_order": "antiferromagnetic"}, "notes_on_the_results": {"notes": ["The remaining notes are on the crystal's structure and ground state.", "Only some starts reach its moments, and DFT often gives such a metal moments that the real one lacks, so this one's may not be real."]}, "run_times": {"this_property": ["Our DFT code, r²SCAN single point with Bader charges (36 atoms, 120 k-points, spin-polarised): 5.9 min on 16 vCPUs (Intel Xeon)."]}}